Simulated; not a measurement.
{"formula": "Ag7Ga2Al2", "space_group": "Imm2", "property": "Bader charges", "method": {"name": "r²SCAN, with Bader's analysis of the density", "program": "our DFT code", "known_error": "In our tests on over 100 crystals, our DFT code's and VASP's mean charges of an element differed by 0.01 e in the median, and by about 0.3 e at most, in perchlorates, where our DFT code's match a calculation with all the electrons."}, "notes": ["Sites are numbered by element in the order of the structure's list, and are given only where an element's atoms differ by 0.05 e or more.", "A Bader charge is not an oxidation state: in a salt it's usually smaller, and in an alloy it also counts how the atoms share the space.", "Our own script averages the atoms' charges, and gives any maximum of the density on a bond between two like atoms of a non-metal or metalloid to those atoms.", "Electrons between the atoms, as in an electride, count as an atom's unless the density has a maximum there."], "structure": {"cell": {"a": 4.342, "b": 12.661, "c": 6.815}, "sites": [["Ag", "2a", 0, 0, 0], ["Ag", "4d", 0, 0.1568, 0.3077], ["Ag", "4d", 0, 0.3488, 0.5272], ["Ag", "4d", 0, 0.3594, 0.0914], ["Ga", "4d", 0, 0.1887, 0.8086], ["Al", "2a", 0, 0, 0.5903], ["Al", "2b", 0, 0.5, 0.7967]], "relaxed_in": "r²SCAN", "starting_structure": "a calculated one from the Alexandria database"}, "values": {"mean_charges_e": {"Ag": -0.34, "Ga": 0.17, "Al": 1.01}, "charges_of_unlike_sites_e": {"Ag1": -0.27, "Ag2": -0.25, "Ag3": -0.3, "Ag4": -0.5, "Al1": 0.9, "Al2": 1.12}, "mean_basin_volumes_Å3": {"Ag": 19.0, "Ga": 15.3, "Al": 11.9}}, "ground_state": {"method": "r²SCAN", "program": "our DFT code", "energy_above_hull_meV_per_atom": 57, "magnetic_order": "none"}, "run_times": {"this_property": ["Our DFT code, r²SCAN single point with Bader charges (11 atoms, 480 k-points): 69 s on 4 vCPUs (AMD EPYC)."]}}